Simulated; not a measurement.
{"formula": "LaRhZn", "space_group": "P-62m", "property": "plasma frequency and Fermi velocity", "method": {"name": "r²SCAN", "program": "The DFT code and BoltzTraP2 26.3.1", "known_error": "In our tests on 28 metals, its plasma frequencies missed the measured ones by 13% in the median and were mostly too high, most of all in the magnets Fe and FeSn, at 1.7 and 2.6 times the measured."}, "notes": ["BoltzTraP2 interpolated the bands from 252 irreducible k-points. The sums over the Fermi surface are at 300 K, without spin–orbit coupling. The plasma frequency is Drude's, unscreened. All electrons are taken to have one mean free path λ, which isn't calculated. Correlations that make electrons heavier are left out."], "caution": "The crystal's structure or ground state is in some doubt; see the notes after the results.", "structure": {"cell": {"a": 7.274, "c": 4.06}, "sites": [["La", "3f", 0.4169, 0, 0], ["Rh", "1a", 0, 0, 0], ["Rh", "2d", "1/3", "2/3", 0.5], ["Zn", "3g", 0.7712, 0, 0.5]], "relaxed_in": "r²SCAN", "starting_structure": "a calculated one from the Alexandria database"}, "values": {"plasma_frequency_eV": 3.42, "rms_fermi_velocity_1e5_m_per_s": 4.56, "resistivity_times_mean_free_path_1e-16_ohm_m2": 20.7, "lowest_plasma_frequency_eV": 3.29, "highest_plasma_frequency_eV": 3.68, "resistivity_times_mean_free_path_along_best_axis_1e-16_ohm_m2": 18.9, "resistivity_times_mean_free_path_along_worst_axis_1e-16_ohm_m2": 21.7}, "ground_state": {"method": "r²SCAN", "program": "dft", "energy_above_hull_meV_per_atom": 22, "magnetic_order": "none"}, "notes_on_the_results": {"notes": ["The plasma frequency is 3.29 eV in the ab plane and 3.68 along c, with a root mean square of 3.42. On their own k-mesh, these sums have 0.45 states per eV and atom at the Fermi level.", "The resistivity times λ is 21.7 × 10⁻¹⁶ Ω m² in the ab plane and 18.9 along c, with a harmonic mean of 20.7.", "The remaining notes are on the crystal's structure and ground state.", "The crystal lies 22 meV per atom above another structure of this formula, one from the Materials Project in space group Pnma."]}, "run_times": {"this_property": ["r²SCAN single point with band energies (9 atoms, 360 k-points, bands at 56 k-points): 28 s on 4 vCPUs (AMD EPYC).", "r²SCAN single point with band energies, 4 runs (9 atoms, 360 k-points): from 11 s (bands at 108 k-points) to 22 s (bands at 320 k-points) on 16 vCPUs (AMD EPYC), summing to 69 s.", "BoltzTraP2, band interpolation and Boltzmann transport, 3 runs (9 atoms, 6 bands): from 4 s (56 irreducible k-points) to 5 s (108 irreducible k-points) on 4 vCPUs (AMD EPYC), summing to 13 s.", "Together these used 21 vCPU-minutes."]}}